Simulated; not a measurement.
{"formula": "LiH4IO6·H2O", "space_group": "P-1", "property": "large polarons", "method": {"name": "r²SCAN+rVV10, by Fröhlich's model and Feynman's solution of it, from the band masses, the Born charges and the vibrations at Γ, with the response to a field in r²SCAN", "program": "dft", "known_error": "In our tests on six simple semiconductors and halides, the electrons' coupling lay within 20% of the value that follows from measurements in five (listed by Devreese, arXiv:cond-mat/0004497) and was half of it in CuCl (whose measured phonon we took from memory), and holes, edges of d or f bands and compounds of Pb, Bi or Po weren't tested."}, "notes": ["Spin–orbit coupling is left out. Where an edge is made of the levels of I, other than s levels, it can change that carrier's mass severalfold, and the other values change with the mass.", "Masses are in electron masses, at the polar phonons' energy from each band edge, and α is the Fröhlich coupling. The model leaves out short-range forces, which can trap a carrier whatever its α.", "The remaining notes are on the crystal's structure and ground state.", "The gap in r²SCAN+rVV10 is typically 20 to 30% too narrow, by our tests."], "values": {"electron_frohlich_coupling": 2.6, "electron_polaron_binding_meV": 208, "electron_polaron_mass_m_e": 1.4, "hole_frohlich_coupling": 6.01, "hole_polaron_binding_meV": null, "hole_polaron_mass_m_e": null, "mean_longitudinal_polar_phonon_meV": 77}, "structure": {"cell": {"a": 5.538, "b": 5.683, "c": 9.536, "alpha": 101.06, "beta": 95.65, "gamma": 114.56}, "sites": [["Li", "2i", 0.2512, 0.2321, 0.0107], ["H", "2i", 0.139, 0.9168, 0.4171], ["H", "2i", 0.1777, 0.8604, 0.1464], ["H", "2i", 0.2164, 0.7633, -0.0109], ["H", "2i", 0.2014, 0.5445, 0.2832], ["H", "2i", 0.3136, 0.9514, 0.7348], ["H", "2i", 0.4466, 0.704, 0.5609], ["I", "2i", 0.3314, 0.3879, 0.7143], ["O", "2i", 0.0611, 0.7693, 0.3251], ["O", "2i", 0.1484, 0.8754, 0.0473], ["O", "2i", 0.2786, 0.428, 0.2372], ["O", "2i", 0.3229, 0.1099, 0.8043], ["O", "2i", 0.3356, 0.5634, 0.8934], ["O", "2i", 0.335, 0.1959, 0.5393], ["O", "2i", 0.3259, 0.6719, 0.6344]], "relaxed_in": "r²SCAN+rVV10", "starting_structure": "a measured one from the Crystallography Open Database"}, "ground_state": {"method": "r²SCAN+rVV10", "program": "dft", "energy_above_hull_meV_per_atom": 20, "magnetic_order": "none"}, "notes_on_the_results": {"notes": ["ε∞ is 2.75 and ε₀ is 6.22, and 1/ε∞ − 1/ε₀, as a mean over directions, is 0.203. The longitudinal polar modes that screen most lie between 27 and 367 meV. One mean stands for them only roughly.", "Electrons, at Γ: the conductivity mass is 0.85, and α uses ⟨√m⟩² = 0.80. Summed over the polar modes, α is 2.60, and with a mean phonon of 77 meV the length √(ħ/2mω) is 7.8 Å. The polaron is bound by 208 meV, and its mass is 1.4.", "Holes, at Γ: the conductivity mass is 4.2, and α uses ⟨√m⟩² = 4.3. Summed over the polar modes, α is 6.01, and with a mean phonon of 77 meV the length √(ħ/2mω) is 3.4 Å. The polaron is bound by 515 meV, and its mass is 42. With the band's anisotropy, the coupling adds to the polaron's mass, to first order, as α = 7.73 would in a round band. By direction and band, the masses run from about 1.6 to 10 or more, so one mass stands for them only roughly. The polaron's binding and mass count as no value, since so strongly coupled a carrier may well trap itself and hop, which a large polaron's model doesn't describe. Many carriers would lie further from the edge than the band was followed, so the conductivity mass and the polaron's mass are rough.", "Each band within 0.12 eV of an edge is calculated out to 0.4 Å⁻¹ from it, and interpolated smoothly between the calculated directions. The conductivity mass is from the carriers' mean squared speed in those bands, by Boltzmann's weights. Their kT is set to two fifths of the phonons' energy, so that a parabolic band's current would be carried at that energy.", "For the coupling and the range of masses, a band is taken as a parabola in each direction, which understates α and the polaron's mass where it flattens further out. Where it doesn't reach the phonons' energy, the parabola is fitted where it comes nearest to that, and is rough. In the coupling, a split-off band counts by its Boltzmann factor at 300 K, or is left out if it's over 0.04 eV away and flat in some direction. A polaron's mass is the conductivity mass times the factor that Feynman's whole solution gives for the ellipsoid that best fits its band."]}, "run_times": {"this_property": ["r²SCAN+rVV10 finite-difference Γ-point phonons with their ground state (30 atoms, 48 k-points): 9.8 min on 16 vCPUs (Intel Xeon).", "r²SCAN DFPT permittivity and Born charges with their ground state (30 atoms, 48 k-points, further k-points of its own for the field's response): 25 s on 16 vCPUs (Intel Xeon).", "r²SCAN+rVV10 single point with band energies (30 atoms, 48 k-points, bands at 189 k-points): 14 s on 16 vCPUs (Intel Xeon).", "Together these used 2.8 vCPU-hours."]}}